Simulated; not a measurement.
{"formula": "Ac6MnGe2S14", "space_group": "P3", "property": "relaxed structure and formation energy", "method": {"name": "r²SCAN+rVV10", "program": "dft", "known_error": "On compounds with a large volume per atom in our tests, it missed measured formation enthalpies by 0.06 eV per atom and volumes by 1.7% on average."}, "notes": ["A learned potential took the relaxation's first steps, and DFT finished it. No distortion of lower symmetry was looked for, except any that an order of spins or orbitals brings, so the crystal may be unstable against one.", "The values with spin–orbit coupling rest on a further run, with no atom moved and the spins started along c. All the others leave it out.", "The hull is built from a list of measured and predicted phases of these elements, in the same method. Most of those were relaxed by a learned potential and then loosely by DFT, which in a few left the potential's cell as it was.", "In our tests the cohesive energies of 22 transition metals missed by 0.4 eV per atom on average, and a compound carries its elements' errors in proportion.", "A label such as Ac1 counts that element's sites, in the structure's order.", "Our list of phases has no other structure of this formula, so none was compared.", "Actinium has no stable isotope, so this crystal is radioactive.", "Without a U, the gap in r²SCAN+rVV10 of a compound with moments on an open d shell can be several times too narrow.", "r²SCAN+rVV10 can choose the wrong magnetic order, or give one to a crystal that really has none."], "caution": "Some of these results are doubtful; see the notes after them.", "values": {"formation_energy_eV_per_atom": -1.95, "energy_above_hull_meV_per_atom": 0, "cohesive_energy_eV_per_atom": 5.33, "band_gap_eV": 1.95, "gap_is_direct": false, "least_direct_gap_eV": 2.07, "density_g_per_cm3": 5.73, "volume_Å3_per_atom": 25.35, "magnetic_order": "ferromagnetic", "kind_of_order_is_decided_in_this_method": false, "net_moment_μB_per_formula_unit": 5.0, "formation_energy_with_spin_orbit_eV_per_atom": -1.945, "band_gap_with_spin_orbit_eV": 1.96, "dimensions_of_bonding": 3, "is_polar": true, "nearest_neighbours_Å": {"Ge–S": 2.18, "Mn–S": 2.65, "Ac–S": 2.95}, "neighbours": {"Mn": "6 S (3 at 2.65 and 3 at 2.67 Å) [MnS₆ octahedron, angles 85 to 95°]", "Ac1 and Ac2": "8 S at 2.95 to 3.25 Å", "Ge1 and Ge2": "4 S at 2.18 to 2.23 Å [GeS₄ tetrahedron]", "S1, S2, S4 and S6": "1 Ge at 2.18 to 2.23 Å and 3 Ac at 3.02 to 3.18 Å", "S3 and S5": "1 Mn at 2.65 to 2.67 Å and 4 Ac at 2.95 to 3.25 Å"}, "shortest_distances_of_other_pairs_Å": {"Mn–Ac": 3.66, "Ac–Ge": 3.83}, "lowest_mixture_of_other_formulas": [{"formula": "Ac2GeS5", "space_group": "P2_1/c", "share_of_atoms": 0.696, "formation_energy_eV_per_atom": -1.831, "structure_is_by_analogy": true}, {"formula": "Ac2S3", "space_group": "Pnma", "share_of_atoms": 0.217, "formation_energy_eV_per_atom": -2.557, "structure_is_by_analogy": true}, {"formula": "MnS", "space_group": "F-43m", "share_of_atoms": 0.087, "formation_energy_eV_per_atom": -1.103, "structure_is_from": "the Materials Project"}], "energy_above_that_mixture_meV_per_atom": -24}, "structure": {"cell": {"a": 10.683, "c": 5.899}, "sites": [["Mn", "1a", 0, 0, 0.0026], ["Ac", "3d", 0.1243, 0.3572, 0.2655], ["Ac", "3d", 0.3571, 0.2346, 0.7556], ["Ge", "1b", "1/3", "2/3", 0.8466], ["Ge", "1c", "2/3", "1/3", 0.3357], ["S", "1b", "1/3", "2/3", 0.4764], ["S", "1c", "2/3", "1/3", 0.9665], ["S", "3d", 0.0811, 0.2406, 0.7641], ["S", "3d", 0.1132, 0.5891, 0.9869], ["S", "3d", 0.2408, 0.1574, 0.2375], ["S", "3d", 0.5231, 0.1139, 0.479]], "relaxed_in": "r²SCAN+rVV10", "before_relaxation": {"source": "a guess, made by putting other elements into another crystal's structure, and relaxing or resizing it with learned potentials", "space_group": "P3", "cell": {"a": 10.748, "c": 5.924}, "sites": [["Mn", "1a", 0, 0, 0], ["Ac", "3d", 0.1209, 0.3559, 0.2599], ["Ac", "3d", 0.3565, 0.2353, 0.7555], ["Ge", "1b", "1/3", "2/3", 0.8458], ["Ge", "1c", "2/3", "1/3", 0.3373], ["S", "1b", "1/3", "2/3", 0.4774], ["S", "1c", "2/3", "1/3", 0.9694], ["S", "3d", 0.079, 0.2378, 0.7633], ["S", "3d", 0.1153, 0.5923, 0.987], ["S", "3d", 0.2379, 0.1573, 0.235], ["S", "3d", 0.5223, 0.1158, 0.4804]]}}, "notes_on_the_results": {"notes": ["Another state ties with parallel spins, which are shown by convention.", "The lowest orders that were compared lie within 1 meV per magnetic atom of each other, so in this method the crystal would order only below about 10 K, if at all, unless other pairs of spins couple more strongly.", "Through its 6 S, Mn shares faces with 6 Ac, and corners with 6 Ac. Through its 8 S, each Ac shares faces with 1 Mn and 2 Ac, edges with 4 Ac and 1 Ge, and corners with 1 Mn, 6 Ac and 2 Ge. Through its 4 S, each Ge shares edges with 3 Ac, and corners with 6 Ac.", "The formation energy is relative to antiferromagnetic δ-Mn (lower in r²SCAN+rVV10 than its usual form), fcc Ac, diamond Ge and orthorhombic S₈.", "The MnS in the mixture lies 13 meV per atom below its usual form, which is in space group Fm-3m (COD 9008675).", "The relaxed crystal is itself among the listed phases, one built by analogy with a form of Ho₆MnGe₂S₁₄.", "The magnetic order is undecided, since the lowest states are too close to rank with confidence.", "The gap depends on the order: in r²SCAN+rVV10 and on the same k-points, another state, with opposed spins and no net moment, has a gap that is 0.10 eV wider.", "The band gap runs from the top of the valence bands at M in the majority spin to the bottom of the conduction bands at a point near k = (0.31, 0.31, 0.48) in the other. The least direct gap within one spin lies at M. Here k is in the reciprocal axes of the conventional cell."]}, "run_times": {"relaxation_and_ground_state": ["The learned potential PET-OMat, first guess at the structure, which DFT may not use (23 atoms): 7 s on 4 vCPUs (AMD EPYC).", "r²SCAN+rVV10 single point, 8 runs (spin-polarised): from 31 s (23 atoms, 16 k-points, light settings) to 13 min (46 atoms, 64 k-points) on 16 vCPUs (Intel Xeon), summing to 24 min.", "r²SCAN+rVV10 relaxation (23 atoms, 24 k-points, spin-polarised, 7 steps): 4.7 min on 16 vCPUs (Intel Xeon).", "r²SCAN+rVV10 single point with band energies, 4 runs (23 atoms, spin-polarised): from 82 s (16 k-points, bands at 16 k-points) to 6.5 min (128 k-points, bands at 43 k-points) on 16 vCPUs (Intel Xeon), summing to 15 min.", "r²SCAN+rVV10+SOC single point with band energies (23 atoms, 16 k-points, bands at 16 k-points): 7.0 min on 16 vCPUs (Intel Xeon).", "Together these used 14 vCPU-hours."]}}